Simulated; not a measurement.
{"formula": "Hf3Pt2CuZn3", "space_group": "P-62m", "property": "Bader charges", "method": {"name": "r²SCAN, with Bader's analysis of the density", "program": "our DFT code", "known_error": "In our tests on over 100 crystals, our DFT code's and VASP's mean charges of an element differed by 0.01 e in the median, and by about 0.3 e at most, in perchlorates, where our DFT code's match a calculation with all the electrons."}, "notes": ["A Bader charge is not an oxidation state: in a salt it's usually smaller, and in an alloy it also counts how the atoms share the space.", "Our own script averages the atoms' charges, and gives any maximum of the density on a bond between two like atoms of a non-metal or metalloid to those atoms.", "Electrons between the atoms, as in an electride, count as an atom's unless the density has a maximum there.", "The values leave out spin–orbit coupling."], "structure": {"cell": {"a": 7.136, "c": 3.391}, "sites": [["Hf", "3f", 0.4025, 0, 0], ["Pt", "2d", "1/3", "2/3", 0.5], ["Cu", "1a", 0, 0, 0], ["Zn", "3g", 0.7462, 0, 0.5]], "relaxed_in": "r²SCAN", "starting_structure": "a calculated one from the Open Quantum Materials Database"}, "values": {"mean_charges_e": {"Hf": 1.77, "Pt": -2.04, "Cu": -0.78, "Zn": -0.15}, "mean_basin_volumes_Å3": {"Hf": 13.6, "Pt": 23.9, "Cu": 15.7, "Zn": 15.0}}, "ground_state": {"method": "r²SCAN", "program": "our DFT code", "energy_above_hull_meV_per_atom": 0, "magnetic_order": "none"}, "run_times": {"this_property": ["Our DFT code, r²SCAN single point with Bader charges (9 atoms, 735 k-points): 43 s on 4 vCPUs (AMD EPYC)."]}}